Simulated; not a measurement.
{"formula": "Ag(NH3)Br", "space_group": "P2_1/m", "property": "surface energy and band edges", "of": {"face": "(0 1 0)", "termination": "H, with AgNHBr at 0.82 Å beneath it as cut"}, "method": {"name": "r²SCAN+rVV10 on a slab, with HSE06 for the band edges that are marked so", "program": "dft", "known_error": "In our tests on ten faces, ionisation energies were on average 0.4 eV off in HSE06 and 0.8 in r²SCAN, and up to 1.1 and 1.7 too low (MgO), and seven faces' affinities 0.3 and 0.4 eV off on average, and up to 0.9 and 1.2; the surface energy is untested."}, "notes": ["Layers, chains or molecules can stay where the learned potential left them, with forces under the limit, so the outer atoms' moves are unsure.", "The slab is bare and stoichiometric. A learned potential (PET-OMat) chose its cut and starting positions, from which r²SCAN+rVV10 relaxed it, with its middle held. A reconstruction may have been missed.", "The remaining notes are on the crystal's structure and ground state.", "r²SCAN+rVV10 puts Cu's and Ag's filled d levels too high, so such a compound's gap is typically 0.6 to 1.1 eV too narrow, and can close."], "values": {"surface_energy_J_per_m2": 0.23, "ionisation_energy_eV": 5.51, "electron_affinity_eV": 2.84, "ionisation_energy_hse06_eV": 6.08, "electron_affinity_hse06_eV": 2.5, "gap_at_face_eV": 2.67, "tensile_surface_stress_averaged_over_directions_N_per_m": 0.2, "outer_atoms_move_out_from_slab_middle_A": {"H": 0.16}}, "structure": {"cell": {"a": 4.172, "b": 5.734, "c": 6.741, "beta": 96.37}, "sites": [["Ag", "2e", 0.1591, 0.25, 0.0269], ["N", "2e", 0.9575, 0.25, 0.3127], ["H", "2e", 0.1343, 0.25, 0.4298], ["H", "4f", 0.1835, 0.607, 0.674], ["Br", "2e", 0.5394, 0.25, 0.7561]], "relaxed_in": "r²SCAN+rVV10", "starting_structure": "a measured one from the Crystallography Open Database", "slab": {"atoms": 36, "thickness_A": 17.2, "surface_cell": {"a": 4.17, "b": 6.74, "gamma": 83.6}}}, "ground_state": {"method": "r²SCAN+rVV10", "program": "dft", "energy_above_hull_meV_per_atom": 64, "magnetic_order": "none"}, "notes_on_the_results": {"notes": ["The cut breaks only long contacts and hydrogen bonds, 7.2 Ag–Br (3.40 Å), 3.6 Ag–Ag (3.16 Å) and 7.2 H···Br (2.55 Å) per nm², for the two new faces together."]}, "run_times": {"this_property": ["The learned potential PET-OMat, first guess at the structure, which DFT may not use (12 atoms): 8 s on 4 vCPUs (Intel Xeon).", "The learned potential PET-OMat, screening and relaxations of candidate slabs, 3 runs (at most 128 atoms): from 83 s (1 face) to 8.3 min (13 faces) on 16 vCPUs, summing to 11 min.", "r²SCAN+rVV10 relaxation in a fixed cell, 6 runs (cell with vacuum): from 8 s (36 atoms, 12 k-points, 6 steps) to 22 s (60 atoms, 9 k-points, 4 steps) on 16 vCPUs, summing to 92 s.", "r²SCAN+rVV10 single point, 5 runs (cell with vacuum): from 5 s (36 atoms, 20 k-points) to 30 s (60 atoms, 12 k-points) on 16 vCPUs, summing to 64 s.", "r²SCAN+rVV10 single point, 7 runs: from 11 s (12 atoms, 75 k-points) to 33 s (24 atoms, 20 k-points, cell with vacuum) on 4 vCPUs (Intel Xeon), summing to 2.0 min.", "r²SCAN+rVV10 single point with band energies, 3 runs (cell with vacuum): from 11 s (36 atoms, 20 k-points, bands at 33 k-points) to 50 s (60 atoms, 12 k-points, bands at 22 k-points) on 16 vCPUs, summing to 87 s.", "r²SCAN+rVV10 single point with band energies, 2 runs (12 atoms, bands at 1 k-point): 9 s (40 k-points) and 11 s (72 k-points) on 4 vCPUs (Intel Xeon).", "HSE06 single point with band energies (12 atoms, 72 k-points, bands at 1 k-point): 16 s on 16 vCPUs (Intel Xeon).", "HSE06 single point, 3 runs (cell with vacuum): from 10 s (24 atoms, 9 k-points) to 37 s (36 atoms, 6 k-points) on 16 vCPUs, summing to 59 s.", "Together these used 4.6 vCPU-hours.", "These runs were for 3 cuts of its faces together."]}}